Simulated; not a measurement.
{"formula": "C15H12ClNO2", "space_group": "C2", "property": "band gap under pressure", "method": {"name": "r²SCAN+rVV10, from cells of slightly less and more volume with the shape and atoms relaxed, at 0 K", "program": "dft", "known_error": "In our tests of r²SCAN on nine mostly stiff crystals without moments, the gap's dE/d ln V was on average 1.0 eV from the measured one and its dE/dP 7 meV per GPa, though a soft crystal's error per GPa can be many times that."}, "notes": ["Its molecules, chains or layers are only weakly bound to one another, so the modulus, and any slope per GPa, is rough.", "The remaining notes are on the crystal's structure and ground state.", "In a crystal of molecules, the gap in r²SCAN+rVV10 was typically 35 to 45% narrower than by G₀W₀ in our tests."], "values": {"gap_slope_with_pressure_meV_per_GPa": -135, "gap_slope_with_log_volume_eV": 1.49, "least_direct_gap_slope_with_log_volume_eV": 1.19, "hydrostatic_bulk_modulus_GPa": 11.0}, "structure": {"cell": {"a": 17.938, "b": 4.837, "c": 14.933, "beta": 106.18}, "sites": [["C", "4c", 0, -0.004, 0.2442], ["C", "4c", 0.0415, 0.3102, 0.1372], ["C", "4c", 0.0686, 0.163, 0.2318], ["C", "4c", 0.0865, 0.3282, 0.3975], ["C", "4c", 0.1052, 0.3514, 0.3132], ["C", "4c", 0.121, 0.5, 0.472], ["C", "4c", 0.1609, 0.5494, 0.3083], ["C", "4c", 0.1685, 0.2326, 0.1141], ["C", "4c", 0.1742, 0.7016, 0.4655], ["C", "4c", 0.174, 0.6174, 0.8135], ["C", "4c", 0.1942, 0.7241, 0.3824], ["C", "4c", 0.2034, 0.0311, 0.0726], ["C", "4c", 0.2137, 0.3776, 0.191], ["C", "4c", 0.2081, 0.8197, 0.7719], ["C", "4c", 0.2179, 0.4759, 0.8915], ["H", "4c", 0.0181, 0.8593, 0.3046], ["H", "4c", 0.0233, 0.8671, 0.817], ["H", "4c", 0.0463, 0.1313, 0.7474], ["H", "4c", 0.0447, 0.1767, 0.4059], ["H", "4c", 0.0671, 0.3629, 0.0134], ["H", "4c", 0.1137, 0.0178, 0.2257], ["H", "4c", 0.1127, 0.5713, 0.7866], ["H", "4c", 0.1682, 0.9155, 0.0135], ["H", "4c", 0.1748, 0.9371, 0.7123], ["H", "4c", 0.1999, 0.8368, 0.5238], ["H", "4c", 0.1907, 0.3187, 0.9233], ["H", "4c", 0.2356, 0.8779, 0.3736], ["O", "4c", 0.0241, 0.4125, 0.89], ["O", "4c", 0.18, 0.5947, 0.2262], ["N", "4c", 0.0889, 0.2949, 0.0811], ["Cl", "4c", 0.0974, 0.4581, 0.5765]], "relaxed_in": "r²SCAN+rVV10", "starting_structure": "a measured one from the Crystallography Open Database"}, "ground_state": {"method": "r²SCAN+rVV10", "program": "dft", "energy_above_hull_meV_per_atom": 248, "band_gap_eV": 3.87, "magnetic_order": "none"}, "notes_on_the_results": {"notes": ["With 2% less and more volume (steps of 0.02 in ln V), and the shape and atoms relaxed, the pressure changes by +0.24 and −0.20 GPa, which is a bulk modulus of 11.0 GPa. Each 1% of volume changes a by 0.22%, b by 0.67% and c by 0.14%, and the angles too.", "The r²SCAN+rVV10 gap changes by −32 meV when squeezed and by +28 meV when stretched, so dE/d ln V is 1.49 eV and dE/dP is −135.2 meV per GPa.", "The least direct gap changes by −24 meV when squeezed and by +23 meV when stretched, so its dE/d ln V is 1.19 eV and its dE/dP is −107.5 meV per GPa."]}, "run_times": {"this_property": ["r²SCAN+rVV10 relaxation in a fixed cell, 9 runs (62 atoms, 80 k-points): from 48 s (1 step) to 3.6 min (9 steps) on 16 vCPUs, summing to 18 min.", "r²SCAN+rVV10 single point with band energies, 3 runs (62 atoms, 25 k-points, bands at 28 k-points): 42 to 57 s each on 16 vCPUs (Intel Xeon), summing to 2.4 min.", "Together these used 5.5 vCPU-hours."]}}